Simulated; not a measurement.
{"formula": "Au5Zn3", "space_group": "Cmmm", "property": "orbital make-up of the electronic states", "method": {"name": "r²SCAN, with Löwdin's projections of the states", "program": "our DFT code", "known_error": "In our tests on 61 crystals, our DFT code and VASP agreed within 0.05 eV on a centre and 1 point on a share nine times in ten, but another choice of orbitals often changes a share by 10 to 60% of itself, and typically moves a centre by 0.1 eV, or by 0.3 for an early metal's d and 0.7 for a metal's p."}, "notes": ["Our DFT code projects the states on free atoms' orbitals, made orthogonal by Löwdin's method, and our own script averages over energy, so counts and shares are approximate.", "A shell's centre is the mean energy of the middle 80% of its filled states, over all its element's atoms, and its marks are the means around their 10% and 90% points. Its count includes its share of the bonds, so a formally empty shell has one too.", "In our tests against measurement (in arXiv:1505.05245 and arXiv:2007.11150), r²SCAN put the d states of Zn and Cd 1.6 to 3.2 eV too high.", "Energies are from the Fermi level, and states are counted down to −12 eV, or −17 for Zn 3d. A shell may have gaps between its marks, so its centre is a mean and needn't be a level. Weight in a distant band can pull a mark far out, and the centre too.", "Densities of states are of both spins, and are converged to about 5%, except beside narrow peaks and in dips. Those at the Fermi level are averaged over about 0.1 eV, so beside a steep edge they take in its tail.", "These states are calculated without spin–orbit coupling, which would split Au 5d."], "caution": "Some of these results are doubtful; see the notes after them.", "structure": {"cell": {"a": 7.362, "b": 8.349, "c": 4.216}, "sites": [["Au", "2a", 0, 0, 0], ["Au", "4e", 0.25, 0.25, 0], ["Au", "4h", 0.2919, 0, 0.5], ["Zn", "2b", 0.5, 0, 0], ["Zn", "4j", 0, 0.2194, 0.5]], "relaxed_in": "r²SCAN", "starting_structure": "a calculated one from the Alexandria database"}, "values": {"filled_shells": {"Au 5d": {"electrons_per_atom": 9.8, "centre_eV": -4.94, "lower_mark_eV": -7.0, "upper_mark_eV": -3.3}, "Zn 3d": {"electrons_per_atom": 10.0, "centre_eV": -7.86, "lower_mark_eV": -8.2, "upper_mark_eV": -6.8}}, "states_at_the_fermi_level_per_eV_per_atom": 0.25, "mean_states_per_eV_per_atom_in_ranges_from_the_fermi_level": {"−1.5 to 0 eV": 0.28, "−0.3 to 0 eV": 0.26, "0 to 0.3 eV": 0.24, "0 to 1.5 eV": 0.24}, "shares_at_the_fermi_level_percent": {"Au 5d": 17, "Zn 3d": 1, "the rest": 82}, "states_at_the_fermi_level_per_eV_per_atom_of_its_element": {"Au 5d": 0.067, "Zn 3d": 0.004}}, "ground_state": {"method": "r²SCAN", "program": "our DFT code", "energy_above_hull_meV_per_atom": 11, "magnetic_order": "none"}, "notes_on_the_results": {"notes": ["Within 1.5 eV of the Fermi level the density of states, per eV and atom and averaged over about 0.1 eV, is highest (0.30) at −0.85 eV. Within 1.5 eV of the Fermi level it is lowest (0.23) at +0.50 eV.", "The rest of the states lies in shells that aren't named, such as most elements' outer s, or in no orbital, as between the atoms. At the Fermi level it is so large that the named shells are a poor description. Most metals' empty p shells aren't projected on, so their neighbours' counts and shares take in part of that weight.", "The remaining notes are on the crystal's structure and ground state.", "The crystal lies 11 meV per atom above another structure of this formula, one from the Materials Project in space group Ibam."]}, "run_times": {"this_property": ["Our DFT code, r²SCAN single point with density of states (8 atoms, 441 k-points, 2,304-point k-mesh for the density of states): 24 s on 16 vCPUs (AMD EPYC)."]}}